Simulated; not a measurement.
{"property": "adsorption energy", "adsorbate": "GaMe3", "adsorbate_name": "trimethylgallium", "adsorbate_formula": "C3H9Ga", "surface": "bare MgO(100)", "series": ["Adsorption of the compounds MMe3 on bare MgO(100), changing the central atom M", "Adsorption of GaMe3 on bare oxides, changing the oxide"], "definition": "The energy of the slab with one adsorbate, less those of the relaxed clean slab and the free adsorbate, so that a negative one means binding. It has no zero-point, thermal or spin–orbit term.", "method": "Plane-wave PAW DFT, with a dipole correction and Gaussian smearing of 0.01 eV, extrapolated to none. r²SCAN+rVV10 relaxed the slabs at a cutoff of 570 eV with the Γ point. rev-vdW-DF2, RPBE-D3, HSE06-D3 and ωB97M-V are self-consistent single points on those structures, at 510 eV (570 for ωB97M-V). D3 is the dftd3 library's, with zero damping for RPBE and Becke–Johnson damping for HSE06. The free adsorbate is in a box, at Γ, relaxed from a conformer that the learned potential OrbMol chose. The DFT code's cutoffs are the middle of a smooth edge, and its single points have its search for lower electronic states. The slab's runs have no spin, and that with the adsorbate was tested for a magnetic state.", "slab": "The slab was cut from the bulk crystal, with 3 planes, of which the lowest is held. Its back is bare and relaxed. Its cell has 48 Mg and 48 O, and one adsorbate on one side, which is 0.71 per nm².", "search": "The learned potential PET-MAD with D3 and another learned potential proposed poses from 240 starts and 48 further moves. DFT took a few steps in 10 trials, and went on to relax 3. The search was for the whole molecule, and didn't look for its reactions, whose products may lie much lower. Starts were put in contact, so a barrier may lie between the gas and a structure here.", "known_errors": "Against 25 measured energies of small molecules on bare MgO, TiO₂ and ZnO, r²SCAN+rVV10 passed our check. It missed them by 0.12 eV on average (20% of their mean), always binding too strongly, and changes between like cases by 0.08 eV (23%). The other methods' errors in the energies were 9% in rev-vdW-DF2, 17% in RPBE-D3, 24% in HSE06-D3 and 19% in ωB97M-V. None of those adsorbates had Ga, so this case counts as unchecked. In 76 adsorptions of molecules on silicon and, less often, its oxide and nitride, mostly weak ones, the mean differences from our values corrected to CCSD(T) were 8% (0.05 eV) for r²SCAN+rVV10, 10% for rev-vdW-DF2, 12% for ωB97M-V, 15% for RPBE-D3 and 17% for HSE06-D3. In 70 random cases, two searches that were at least as thorough as this one differed by over 0.05 eV in five (by up to 1.2 eV, or about 50%), and in a sixth only one of them found a minimum with the molecule whole. So a lower structure is missed in a few per cent or more. In 25 cases, 1.3 to 2 times the area moved the energy by 0.02 eV on average (1%), and 0.19 at most. In 27 cases on nine crystalline faces, a slab half as thick again moved it by 0.01 eV on average (1%) and 0.08 at most, but on rutile TiO₂(110) the thickness moved it by up to 0.3 eV (12%).", "adsorption_energy_eV": {"r²SCAN+rVV10": -1.41, "rev-vdW-DF2": -1.05, "RPBE-D3": -1.38, "HSE06-D3": -1.64, "ωB97M-V": -1.38}, "agreement": "The 5 functionals agree on the sign. They span 0.59 eV, or 42% of r²SCAN+rVV10's value.", "log10_of_the_desorption_rate_per_s": {"about": "Only an estimate, which takes the binding energy for the barrier. Its prefactor of 1e16 per second is assumed, and could be off by two or three powers of ten. Each 0.1 eV of error in the energy is about another, and r²SCAN+rVV10 mostly binds too strongly, so the true rate is probably higher, and may lie outside the range. A reaction may come first.", "150 °C": {"r²SCAN+rVV10": -1, "range_over_the_functionals": [-4, 3]}, "300 °C": {"r²SCAN+rVV10": 4, "range_over_the_functionals": [2, 7]}}, "in_r²SCAN+rVV10": {"geometry": {"about": "A bond here is a distance within 0.4 Å of the sum of two covalent radii, or 0.3 Å with H.", "binding": "Its Ga is bonded to 1 O of the surface.", "bonds_to_the_surface": {"adsorbate Ga (which had bonds to 3 C) to surface O (which had bonds to 5 Mg)": {"ang": [2.04], "bond_index_ICOBI": [0.54]}}, "height_of_its_lowest_Ga_over_the_outermost_Mg_and_O_ang": 2.21, "its_most_changed_bonds_free_and_adsorbed_ang": {"Ga–C": [[1.96, 2.007], [1.96, 1.994], [1.96, 1.993]]}, "angles_free_and_adsorbed_deg": {"at its bonded Ga": [[119.9, 120.0, 120.1], [110.2, 110.4, 117.6]]}, "largest_move_in_the_slab_but_for_H_ang": {"O": 0.17}, "shortest_distance_to_its_periodic_images_ang": 6.94}, "parts_of_the_energy_eV": {"straining_the_slab": 0.23, "straining_the_adsorbate": 0.46, "joining_the_two_in_those_shapes": -2.1}, "rVV10's_term_within_the_whole_eV": -0.38, "bader_charges_e": {"net_on_the_adsorbate's_atoms": -0.19, "at_its_closest_bonds_before_and_after": {"adsorbate Ga (which had bonds to 3 C)": [1.31, 1.37], "surface O (which had bonds to 5 Mg)": [-1.74, -1.65]}}, "dipole_of_the_free_adsorbate_debye": 0.0, "shift_of_the_vacuum_level_on_adsorption_eV": 0.36, "structure": {"about": "In Å, from the slab's nearest atom, with z along the outward normal.", "cell_ang": [[11.866, 0.0, 0.0], [0.0, 11.866, 0.0], [0.0, 0.0, 25.0]], "adsorbate": ["Ga -0.15 0.15 2.03", "C -0.79 -1.65 2.62", "H -1.75 -1.98 2.21", "H -0.97 -1.55 3.70", "H -0.07 -2.45 2.48", "C 1.65 0.74 2.63", "H 1.56 0.92 3.71", "H 2.00 1.69 2.21", "H 2.44 0.00 2.48", "C -1.52 1.55 2.46", "H -1.27 2.58 2.20", "H -2.56 1.35 2.16", "H -1.52 1.51 3.55"], "nearest_atoms_of_the_slab": ["O 0.00 0.00 0.00", "Mg -1.52 -1.53 -0.17", "Mg 1.53 1.51 -0.17", "Mg -1.54 1.54 -0.14", "O 0.01 -2.97 -0.20", "O 0.01 2.97 -0.19", "O 2.97 -0.01 -0.20", "O -2.97 -0.01 -0.18", "O -2.97 -2.98 -0.18", "O 2.98 2.97 -0.17", "O -2.98 2.98 -0.20", "Mg -4.46 1.48 -0.22", "Mg -1.48 4.46 -0.22", "Mg 1.52 -1.52 -0.21", "Mg 4.46 1.48 -0.21", "Mg -1.48 -4.46 -0.21", "Mg -4.45 -1.48 -0.21", "Mg 4.46 -1.48 -0.22", "Mg 1.48 -4.46 -0.22", "Mg 1.48 4.45 -0.21"]}}, "orbital_levels_from_the_vacuum_eV": {"about": "A thin slab's edges differ from a thick crystal's, and may be those of either face. An empty level within 1.2 eV of the vacuum is left out.", "r²SCAN+rVV10": {"clean_slab_over_the_whole_zone": {"highest_filled": -5.45, "lowest_empty": -1.36}, "free_adsorbate": {"highest_filled": -6.41}, "with_the_adsorbate_on_the_mesh": {"highest_filled": -5.8, "lowest_empty": -1.64, "shares_of_those_on_the_adsorbate": [0.0, 0.07]}}, "HSE06": {"clean_slab_over_the_whole_zone": {"highest_filled": -6.1, "lowest_empty": -1.22}, "free_adsorbate": {"highest_filled": -7.02}, "with_the_adsorbate_on_the_mesh": {"highest_filled": -6.5, "lowest_empty": -1.53, "shares_of_those_on_the_adsorbate": [0.03, 0.06]}}}, "runs_below": "They are those on the slab with its adsorbate, and any that ran out of memory. The references' had like inputs, and are left out with their warnings. The first steps were stopped after six on purpose, which the DFT code can call a failure.", "run_times": ["relaxations with a learned potential, and not DFT (109 atoms): 31 s on one shared H100.", "search for poses with the learned potential PET-MAD-S 1.6.0 and D3 (109 atoms): 1,497 s on 16 vCPUs (AMD EPYC).", "r²SCAN+rVV10 first steps from several poses in the DFT code, 3 runs (109 atoms): 234 to 482 s each on 8 vCPUs (AMD EPYC).", "r²SCAN+rVV10 relaxation, 3 runs (109 atoms): 50 to 356 s each on 8 vCPUs (AMD EPYC).", "r²SCAN+rVV10 single point, 2 runs (109 atoms): 139 to 239 s each on 8 vCPUs (AMD EPYC).", "rev-vdW-DF2 and RPBE single points (109 atoms): 52 s on 8 vCPUs (AMD EPYC).", "HSE06 single point (109 atoms): 14 s on one H200.", "ωB97M-V single point (109 atoms): 19 s on one H200."]}